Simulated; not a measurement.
{"formula": "Fe(H2PO2)3", "space_group": "R-3", "property": "band gap and magnetic moments under pressure", "method": {"name": "r²SCAN+rVV10, from cells of slightly less and more volume with the shape and atoms relaxed, at 0 K", "program": "dft", "known_error": "In our tests of r²SCAN on nine mostly stiff crystals without moments, the gap's dE/d ln V was on average 1.0 eV from the measured one and its dE/dP 7 meV per GPa, though a soft crystal's error per GPa can be many times that, and those tests say nothing of a magnet's slopes."}, "notes": ["Its molecules, chains or layers are only weakly bound to one another, so the modulus, and any slope per GPa, is rough.", "The remaining notes are on the crystal's structure and ground state.", "Without a U, the gap in r²SCAN+rVV10 of a compound with moments on an open d shell can be several times too narrow.", "r²SCAN+rVV10 can choose the wrong magnetic order, or give one to a crystal that really has none."], "caution": "Some of these results are doubtful; see the notes after them.", "values": {"gap_slope_with_pressure_meV_per_GPa": -52.1, "gap_slope_with_log_volume_eV": 1.0, "least_direct_gap_slope_with_log_volume_eV": 0.95, "log_moment_slope_with_log_volume": 0.0, "hydrostatic_bulk_modulus_GPa": 19.2}, "structure": {"cell": {"a": 10.761, "c": 9.707}, "sites": [["Fe", "3a", 0, 0, 0], ["Fe", "3b", 0, 0, 0.5], ["H", "18f", 0, 0.3409, 0.4187], ["H", "18f", 0.0698, 0.5049, 0.9046], ["P", "18f", 0.0129, 0.8057, 0.2461], ["O", "18f", 0.0432, 0.1702, 0.6182], ["O", "18f", 0.0538, 0.1739, 0.8839]], "relaxed_in": "r²SCAN+rVV10", "starting_structure": "a measured one from the Crystallography Open Database"}, "ground_state": {"method": "r²SCAN+rVV10", "program": "dft", "energy_above_hull_meV_per_atom": 107, "band_gap_eV": 2.24, "magnetic_order": "ferrimagnetic"}, "notes_on_the_results": {"notes": ["With 2% less and more volume (steps of 0.02 in ln V), and the shape and atoms relaxed, in the same magnetic order, the pressure changes by +0.42 and −0.35 GPa, which is a bulk modulus of 19.2 GPa. Each 1% of volume changes a by 0.48% and c by 0.04%.", "The r²SCAN+rVV10 gap changes by −21 meV when squeezed and by +19 meV when stretched, so dE/d ln V is 1.00 eV and dE/dP is −52.1 meV per GPa.", "The least direct gap changes by −20 meV when squeezed and by +18 meV when stretched, so its dE/d ln V is 0.95 eV and its dE/dP is −49.7 meV per GPa.", "The integral of the spin density's size, which is 0.31 μB per atom, changes by −0.01% when squeezed and by 0.00% when stretched, so d ln m/d ln V is 0.00.", "A slope of under 1 eV in the volume is within the method's error, so even its sign is unsure.", "The remaining notes are on the crystal's structure and ground state.", "Its volume ends 8% smaller than in the measured structure from which it began. The calculation leaves out thermal and zero-point expansion.", "Its opposed Fe moments are equal, as in an antiferromagnet, and it counts as ferrimagnetic only because no symmetry relates their sites."]}, "run_times": {"this_property": ["r²SCAN+rVV10 relaxation in a fixed cell, 5 runs (32 atoms, 144 k-points, spin-polarised): from 19 s (1 step) to 43 s (6 steps) on 16 vCPUs (AMD EPYC), summing to 2.5 min.", "r²SCAN+rVV10 single point with band energies, 3 runs (32 atoms, 144 k-points, spin-polarised): from 16 s (bands at 15 k-points) to 18 s (bands at 40 k-points) on 16 vCPUs (AMD EPYC), summing to 51 s.", "Together these used 54 vCPU-minutes."]}}